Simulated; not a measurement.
{"material": "amorphous SiO₂/largely crystalline HfO₂ with an oxide layer of 50% B and 50% Ba, at 10.9×10¹⁴ cations/cm²", "family": "thinner and thicker dipole layers between amorphous silica and largely crystalline hafnia", "design": {"dopant": "B", "codopant": "Ba", "share": 50, "cations": 12}, "added_cations_1e14_per_cm2": {"B": 5.44, "Ba": 5.44}, "method": "Learned potentials made this structure. NEP89 quenched the two films, and PET-MAD relaxed them, and then, with every mass set to 25 u, melted the middle of the stack at 5000 K, held it at 3200 K for 4.5 ps, cooled it to 1400 K in 9 ps and then to 100 K, and relaxed it. r²SCAN at 500 eV (PAW, Γ point, dipole correction) then relaxed it for up to 12 steps, towards 0.12 eV/Å. Atoms tagged 0 stayed where the potentials put them, and those tagged 2 moved as one body. The undoped stacks' and crystalline oxides' values were calculated beforehand in the DFT code, with the same PAW files. A threshold shift is the vacuum step of a blank, which is the same stack with a layer of HfO₂, less this stack's. The blank's layer has as many cations as this one. What HSE06 adds to the blank is taken from a blank with eight. No cell was tested for whether bonds still join the silica to the hafnia.", "check_against_measurements": "At this dose the method failed its check. With La, Al and Y, mean shifts from the blank were 0.37 V off, where predicting no shift gives 0.29, though the three came out in the measured order. From the stack with no layer, which wasn't the check's zero, they were 0.20 V off. The measured values were interpolated or scaled from other doses, and the other elements and quantities are unchecked at this one. No measured shift was compared for B. No measured shift was compared for Ba.", "limits": "There is no silicon channel, gate metal or fixed charge, and the layer was put at the interface by hand. The potentials have no explicit long-range electrostatics. PET-MAD's energies favour large dipoles more than r²SCAN's do, so it probably exaggerates differences between layers. The slab's free faces can set its gap. The melt's height is fixed by an assumed volume for each oxide, which the added thickness mostly repeats.", "note": "This is one small glass. Its step scatters from glass to glass by 0.6 to 1.2 V, depending on the layer, so only the mean of many is a prediction. A state's shares are as the DFT code divides it among the atoms, and another division would give other shares.", "zero_of_the_shifts": "The blank only adds HfO₂ to HfO₂, which should shift nothing, yet its vacuum step lies 0.41 ± 0.05 V from that of the stack with no layer, for an unknown cause. So the zero of these shifts is unsure by about that much, and those from the blank were mostly more negative than the measured ones.", "threshold_shift_of_all_cells_V": {"mean": -1.171, "standard_error": 0.091, "cells": 126, "mean_from_the_stack_with_no_layer": -0.758}, "r2SCAN": {"vacuum_step_hafnia_less_silica_eV": -1.239, "slab_gap_eV": 3.638, "highest_filled_state_shares": {"O": 0.93, "Si": 0.05, "Hf": 0.0, "B": 0.0, "Ba": 0.03}, "lowest_empty_state_shares": {"O": 0.44, "Si": 0.0, "Hf": 0.55, "B": 0.0, "Ba": 0.0}, "threshold_shift_V": -0.229, "largest_force_left_eV_per_angstrom": 0.08, "dopants": {"B": {"effective_coordination_number": 2.91, "oxygen_bond_angstrom": 1.372, "share_of_its_oxygens_on_Si": 0.19, "share_of_its_oxygens_on_Hf": 0.5}, "Ba": {"effective_coordination_number": 5.13, "oxygen_bond_angstrom": 2.7, "share_of_its_oxygens_on_Si": 0.43, "share_of_its_oxygens_on_Hf": 0.39}}, "Si_O_Si_bridges": 43, "oxygens_on_one_Si": 10, "O_O_bonds": 0}, "structure_from_the_learned_potentials": {"cell_angstrom": [10.5, 10.5, 31.0], "elements": "O O Si O O O O O O O Si O O O Si Si O O Si Si O O Si Si O O Si O Si Si O Si Si Si Si Si O Si Si O Si O Si O O O O O Si O O O O O O Si O O O O O O O Si O O Si O O O O O O Hf Hf Hf O O O Hf O O O O O Hf O O O Hf Hf Hf O O O Hf O O O O O Hf O O O O O O O Hf O O O O Hf O Hf O O Hf Hf O O O Hf O O O O O Hf O Hf Hf Hf Hf O Hf O O O Hf O Hf O O B Ba B Ba O O O O O Ba B Ba Ba O B B Ba O B O O O O O O", "tags": "101000101101001011110110100000111000111111111010111100001000001000010111221122212111221111121222212112122121221211111212211122222221111211122221111111111111111111111111111", "positions_angstrom": [[8.64, 8.731, 10.322], [10.096, 2.97, 6.363], [1.654, 9.924, 11.544], [10.276, 7.886, 8.486], [8.275, 9.634, 7.843], [0.673, 5.413, 7.605], [7.683, 4.298, 11.177], [6.567, 9.819, 5.698], [0.963, 6.35, 10.053], [2.774, 0.31, 12.271], [7.968, 6.648, 6.712], [3.733, 1.933, 14.141], [10.433, 0.871, 7.908], [6.603, 4.826, 8.704], [6.128, 6.849, 12.546], [10.237, 1.318, 6.353], [4.715, 6.9, 16.883], [7.018, 2.831, 13.341], [6.738, 1.191, 13.179], [1.829, 5.124, 10.644], [8.426, 7.992, 5.856], [3.405, 2.637, 11.491], [3.107, 6.636, 16.966], [3.906, 7.888, 8.262], [2.784, 5.937, 11.68], [9.047, 0.356, 5.729], [1.273, 0.52, 8.739], [5.052, 3.951, 6.883], [8.095, 9.594, 6.23], [8.754, 8.41, 8.795], [5.141, 4.297, 10.713], [3.389, 7.476, 11.43], [3.945, 3.385, 10.174], [2.573, 0.771, 6.199], [4.541, 2.48, 7.334], [5.128, 10.182, 6.363], [2.101, 8.394, 11.9], [7.511, 4.31, 12.827], [9.586, 0.984, 12.176], [2.597, 5.087, 16.822], [6.516, 5.033, 10.312], [4.61, 7.524, 12.51], [3.84, 1.528, 12.606], [2.8, 4.395, 9.596], [8.841, 4.864, 13.486], [2.347, 10.496, 7.634], [6.21, 5.304, 13.203], [4.578, 6.407, 8.113], [0.05, 2.92, 9.967], [0.684, 4.033, 11.05], [6.474, 6.545, 10.942], [9.651, 1.925, 10.86], [7.896, 7.128, 8.281], [5.435, 1.147, 7.045], [3.135, 2.264, 6.537], [9.962, 4.317, 7.325], [8.037, 0.567, 12.396], [4.354, 2.448, 8.94], [2.32, 7.533, 8.023], [6.473, 6.124, 6.355], [8.878, 5.3, 6.602], [1.109, 0.936, 5.518], [3.895, 8.03, 9.953], [0.96, 6.769, 8.499], [9.624, 3.639, 8.772], [4.681, 8.892, 7.249], [5.628, 5.337, 7.506], [1.346, 2.032, 9.451], [3.78, 10.468, 5.439], [2.257, 9.285, 20.039], [7.139, 7.776, 13.338], [1.517, 9.983, 9.932], [5.741, 5.7, 23.55], [6.996, 2.198, 25.131], [7.165, 0.319, 18.514], [6.024, 9.141, 21.474], [8.464, 5.703, 23.737], [5.742, 2.199, 23.549], [5.704, 0.45, 25.506], [3.169, 7.274, 20.346], [5.702, 7.455, 25.506], [1.586, 0.575, 21.67], [4.592, 0.212, 21.803], [8.445, 1.182, 19.922], [0.449, 3.951, 25.498], [9.581, 7.451, 24.024], [6.159, 9.416, 17.349], [9.738, 7.589, 21.874], [6.734, 3.83, 20.828], [3.71, 0.286, 19.736], [1.311, 9.444, 18.15], [6.998, 9.197, 25.131], [3.448, 2.166, 20.593], [3.217, 2.202, 23.746], [5.745, 9.196, 23.548], [9.579, 3.951, 24.023], [0.45, 0.45, 25.499], [9.839, 5.938, 19.843], [8.466, 9.2, 23.738], [4.514, 4.002, 21.993], [7.345, 9.216, 19.799], [4.328, 7.454, 24.036], [10.486, 3.909, 21.809], [8.146, 7.449, 25.554], [2.891, 3.951, 25.558], [4.564, 7.439, 21.938], [5.703, 3.953, 25.506], [1.37, 3.159, 17.427], [8.144, 3.951, 25.55], [1.741, 9.2, 25.131], [9.47, 0.198, 21.849], [0.449, 7.451, 25.499], [4.942, 6.224, 19.663], [6.471, 0.617, 14.649], [5.784, 5.567, 21.378], [9.34, 1.968, 15.691], [1.573, 2.466, 21.484], [0.492, 5.695, 23.542], [10.269, 8.912, 19.55], [1.742, 5.699, 25.13], [6.998, 5.701, 25.131], [2.278, 5.467, 20.522], [7.09, 7.186, 21.277], [7.569, 2.168, 17.332], [9.58, 0.452, 24.025], [3.214, 9.203, 23.746], [2.89, 0.452, 25.561], [3.215, 5.702, 23.744], [0.489, 2.199, 23.544], [8.146, 0.45, 25.553], [4.33, 0.452, 24.037], [3.17, 10.277, 17.857], [5.841, 7.7, 18.388], [0.66, 9.302, 21.435], [8.725, 7.581, 20.004], [4.331, 3.953, 24.034], [1.745, 7.59, 21.756], [5.466, 2.26, 21.336], [3.78, 3.102, 17.49], [0.491, 9.196, 23.544], [8.462, 2.2, 23.737], [1.743, 2.2, 25.13], [2.889, 7.451, 25.559], [0.578, 5.841, 21.421], [0.214, 6.931, 14.8], [0.85, 2.539, 19.64], [1.028, 7.599, 15.616], [9.508, 7.492, 12.161], [9.753, 1.105, 14.642], [8.865, 3.672, 19.304], [9.738, 10.308, 14.616], [10.099, 1.865, 13.479], [2.534, 7.402, 18.294], [0.134, 10.218, 12.044], [5.374, 1.018, 12.267], [4.367, 9.778, 15.364], [2.66, 3.753, 17.332], [8.399, 8.525, 15.619], [0.414, 4.249, 14.639], [0.782, 0.866, 17.992], [8.357, 0.642, 21.174], [1.054, 2.135, 18.341], [5.479, 3.174, 15.698], [7.652, 6.961, 18.337], [8.542, 1.422, 16.684], [0.583, 8.531, 16.534], [5.564, 1.19, 19.442], [4.787, 8.9, 19.817], [8.662, 0.142, 17.131], [2.444, 7.379, 15.649], [7.089, 0.545, 21.74]]}, "structure_after_r2SCAN": {"cell_angstrom": [10.5, 10.5, 31.0], "elements": "O O Si O O O O O O O Si O O O Si Si O O Si Si O O Si Si O O Si O Si Si O Si Si Si Si Si O Si Si O Si O Si O O O O O Si O O O O O O Si O O O O O O O Si O O Si O O O O O O Hf Hf Hf O O O Hf O O O O O Hf O O O Hf Hf Hf O O O Hf O O O O O Hf O O O O O O O Hf O O O O Hf O Hf O O Hf Hf O O O Hf O O O O O Hf O Hf Hf Hf Hf O Hf O O O Hf O Hf O O B Ba B Ba O O O O O Ba B Ba Ba O B B Ba O B O O O O O O", "tags": "101000101101001011110110100000111000111111111010111100001000001000010111221122212111221111121222212112122121221211111212211122222221111211122221111111111111111111111111111", "positions_angstrom": [[8.636, 8.744, 10.314], [10.096, 2.97, 6.363], [1.597, 9.91, 11.538], [10.276, 7.886, 8.486], [8.275, 9.634, 7.843], [0.673, 5.413, 7.605], [7.668, 4.331, 11.166], [6.567, 9.819, 5.698], [0.948, 6.336, 10.047], [2.714, 0.307, 12.264], [7.968, 6.648, 6.712], [3.652, 1.98, 14.069], [10.433, 0.871, 7.908], [6.603, 4.826, 8.704], [6.082, 6.864, 12.488], [10.237, 1.318, 6.353], [4.516, 6.888, 16.661], [6.908, 2.847, 13.279], [6.647, 1.207, 13.11], [1.822, 5.115, 10.631], [8.426, 7.992, 5.856], [3.317, 2.655, 11.446], [2.903, 6.68, 16.723], [3.906, 7.888, 8.262], [2.77, 5.93, 11.668], [9.047, 0.356, 5.729], [1.273, 0.52, 8.739], [5.052, 3.951, 6.883], [8.095, 9.594, 6.23], [8.754, 8.41, 8.795], [5.126, 4.267, 10.717], [3.357, 7.48, 11.416], [3.918, 3.393, 10.15], [2.573, 0.771, 6.199], [4.541, 2.48, 7.334], [5.128, 10.182, 6.363], [2.064, 8.385, 11.884], [7.442, 4.317, 12.807], [9.527, 0.96, 12.139], [2.344, 5.146, 16.578], [6.482, 5.03, 10.3], [4.571, 7.538, 12.496], [3.768, 1.545, 12.543], [2.792, 4.417, 9.562], [8.751, 4.844, 13.51], [2.347, 10.496, 7.634], [6.146, 5.326, 13.162], [4.578, 6.407, 8.113], [0.048, 2.903, 9.953], [0.683, 4.016, 11.039], [6.399, 6.549, 10.888], [9.647, 1.886, 10.81], [7.896, 7.128, 8.281], [5.435, 1.147, 7.045], [3.135, 2.264, 6.537], [9.962, 4.317, 7.325], [7.957, 0.613, 12.326], [4.354, 2.448, 8.94], [2.32, 7.533, 8.023], [6.473, 6.124, 6.355], [8.878, 5.3, 6.602], [1.109, 0.936, 5.518], [3.874, 8.033, 9.947], [0.96, 6.769, 8.499], [9.624, 3.639, 8.772], [4.681, 8.892, 7.249], [5.628, 5.337, 7.506], [1.359, 2.038, 9.431], [3.78, 10.468, 5.439], [1.997, 9.266, 19.818], [7.134, 7.78, 13.223], [1.488, 9.982, 9.928], [5.496, 5.702, 23.324], [6.751, 2.2, 24.905], [6.899, 0.346, 18.316], [5.777, 9.143, 21.257], [8.219, 5.704, 23.51], [5.497, 2.201, 23.323], [5.459, 0.452, 25.28], [2.911, 7.277, 20.117], [5.457, 7.457, 25.28], [1.341, 0.593, 21.371], [4.342, 0.217, 21.6], [8.188, 1.193, 19.727], [0.204, 3.953, 25.272], [9.335, 7.453, 23.798], [5.909, 9.437, 17.166], [9.478, 7.598, 21.644], [6.488, 3.848, 20.61], [3.435, 0.289, 19.582], [1.056, 9.481, 17.935], [6.753, 9.199, 24.905], [3.212, 2.189, 20.401], [2.971, 2.204, 23.519], [5.5, 9.198, 23.322], [9.334, 3.953, 23.797], [0.205, 0.452, 25.272], [9.584, 5.95, 19.614], [8.221, 9.202, 23.511], [4.262, 4.022, 21.768], [7.096, 9.229, 19.591], [4.083, 7.456, 23.81], [10.235, 3.916, 21.573], [7.901, 7.451, 25.328], [2.646, 3.953, 25.332], [4.304, 7.431, 21.713], [5.458, 3.955, 25.28], [1.204, 3.173, 17.171], [7.898, 3.953, 25.324], [1.496, 9.202, 24.905], [9.228, 0.197, 21.631], [0.204, 7.453, 25.272], [4.691, 6.235, 19.442], [6.363, 0.63, 14.571], [5.527, 5.574, 21.154], [9.156, 2.034, 15.581], [1.337, 2.488, 21.258], [0.247, 5.697, 23.316], [10.016, 8.918, 19.322], [1.497, 5.7, 24.904], [6.753, 5.703, 24.905], [2.009, 5.478, 20.266], [6.836, 7.188, 21.049], [7.331, 2.208, 17.161], [9.334, 0.454, 23.799], [2.969, 9.205, 23.519], [2.645, 0.453, 25.334], [2.97, 5.704, 23.518], [0.244, 2.201, 23.317], [7.9, 0.451, 25.327], [4.085, 0.454, 23.811], [2.917, 10.323, 17.681], [5.596, 7.709, 18.182], [0.407, 9.3, 21.206], [8.473, 7.594, 19.781], [4.085, 3.955, 23.808], [1.49, 7.588, 21.537], [5.219, 2.281, 21.109], [3.618, 3.237, 17.32], [0.246, 9.198, 23.317], [8.217, 2.202, 23.511], [1.498, 2.202, 24.904], [2.643, 7.453, 25.333], [0.324, 5.85, 21.187], [0.062, 6.947, 14.583], [0.659, 2.604, 19.393], [0.856, 7.635, 15.393], [9.49, 7.354, 12.088], [9.627, 1.158, 14.569], [8.637, 3.662, 19.131], [9.587, 10.365, 14.541], [10.038, 1.892, 13.41], [2.337, 7.437, 18.056], [0.081, 10.197, 12.034], [5.291, 1.042, 12.185], [4.106, 9.951, 15.258], [2.473, 3.823, 17.123], [8.192, 8.561, 15.48], [0.368, 4.223, 14.563], [0.546, 0.91, 17.768], [8.104, 0.641, 20.971], [0.854, 2.175, 18.101], [5.361, 3.329, 15.557], [7.408, 6.981, 18.104], [8.32, 1.466, 16.53], [0.384, 8.536, 16.328], [5.293, 1.198, 19.245], [4.533, 8.912, 19.611], [8.434, 0.186, 16.98], [2.275, 7.456, 15.417], [6.844, 0.532, 21.542]]}, "run_times": ["melt and quench of 2 cells with the learned potential PET-MAD, 64 runs (171 atoms): 2,115 to 7,243 s each on 4 vCPUs (AMD EPYC, Intel Xeon).", "r²SCAN relaxation, 126 runs (171 atoms): 145 to 894 s each on 16 vCPUs (AMD EPYC, Intel Xeon).", "HSE06 single point, 4 runs (171 atoms): 556 to 896 s each on 16 vCPUs (AMD EPYC, Intel Xeon)."]}